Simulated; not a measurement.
{"formula": "Be3Al2Si6O18", "space_group": "P6/mcc", "property": "the elastic constants, and the bulk, shear and Young's moduli", "method": {"name": "small strains, starting from the crystal as relaxed in r²SCAN+D4", "program": "our DFT code", "run_in": "r²SCAN+D4", "as_run": ["Our DFT code strained the relaxed crystal, in r²SCAN+D4."], "in_general": "The cell is strained slightly along each independent direction, its atoms are relaxed, and the elastic constants are read from the stresses, in the ground state's own method and magnetic order. The moduli are Hill's means for a dense polycrystal at 0 K. They say how a perfect crystal gives at first, and nothing of when it yields or breaks. Our DFT code, VASP or ABINIT gives the forces and stresses, and our own scripts fit the constants to them. Outside our DFT code they also relax the atoms, and they correct VASP's stress for its cutoff."}, "notes": ["Our DFT code strained the relaxed crystal, in r²SCAN+D4."], "structure": {"cell": {"a": 9.202, "c": 9.197}, "sites": [["Be", "6f", 0.5, 0, 0.25], ["Al", "4c", "1/3", "2/3", 0.25], ["Si", "12l", 0.1158, 0.3882, 0], ["O", "12l", 0.0738, 0.7632, 0], ["O", "24m", 0.1453, 0.4991, 0.1455]], "relaxed_in": "r²SCAN+D4", "starting_structure": "a measured one from the Crystallography Open Database"}, "values": {"bulk_modulus_in_GPa": 184, "shear_modulus_in_GPa": 79, "Young's_modulus_in_GPa": 208}, "notes_on_the_results": {"notes": ["Elastic constants in GPa (atoms relaxed under strains of about 1%, x along a and y in the plane of a and b): C₁₁ = 312, C₁₂ = 131, C₁₃ = 122, C₃₃ = 287, C₄₄ = 65.6.", "A polycrystal, by Hill's mean: bulk modulus 184 GPa, shear modulus 79.1 GPa, Young's modulus 208 GPa, Poisson's ratio 0.31.", "A scan of these strained cells with the program dftd4 found no sharp step in D4."]}, "run_times": {"this_calculation": ["Our DFT code, r²SCAN+D4 relaxation in a fixed cell for the elastic constants, 5 runs (58 atoms, 4×4×4 k-mesh): from 39 s (3 steps) to 3.8 min (7 steps) on 16 vCPUs, summing to 9.7 min.", "dftd4, D4 dispersion coefficients under strain (58 atoms): 2 s on 4 vCPUs (AMD EPYC).", "Together these used 2.6 vCPU-hours."]}}